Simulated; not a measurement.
{"formula": "Th4Sb2AsP", "space_group": "P2/m", "property": "orbital make-up of the electronic states", "method": {"name": "r²SCAN+rVV10, with Löwdin's projections of the states", "program": "our DFT code", "known_error": "In our tests on 61 crystals, our DFT code and VASP agreed within 0.05 eV on a centre and 1 point on a share nine times in ten, but another choice of orbitals often changes a share by 10 to 60% of itself, and typically moves a centre by 0.1 eV, or by 0.3 for an early metal's d and 0.7 for a metal's p."}, "notes": ["Our DFT code projects the states on free atoms' orbitals, made orthogonal by Löwdin's method, and our own script averages over energy, so counts and shares are approximate.", "A shell's centre is the mean energy of the middle 80% of its filled states, over all its element's atoms, and its marks are the means around their 10% and 90% points. Its count includes its share of the bonds, so a formally empty shell has one too.", "Energies are from the Fermi level, and states are counted down to −12 eV, or −17 for Th 6d, Sb 5s, Sb 5p, As 4s, As 4p and P 3p. A shell may have gaps between its marks, so its centre is a mean and needn't be a level. Weight in a distant band can pull a mark far out, and the centre too.", "Densities of states are of both spins, and are converged to about 5%, except beside narrow peaks and in dips. Those at the Fermi level are averaged over about 0.1 eV, so beside a steep edge they take in its tail.", "The rest of the states lies in shells that aren't named, such as most elements' outer s, or in no orbital, as between the atoms. Most metals' empty p shells aren't projected on, so their neighbours' counts and shares take in part of that weight.", "The d shell of Th is wide enough to take in part of the neighbours' states, so its weight in the filled states and at the Fermi level can be too high.", "The f shell of Th is empty in the free atom, so its count is mixed in from other states, and its weight in the filled states and at the Fermi level depends much on the projection.", "These states are calculated without spin–orbit coupling, which would split Sb 5p, Th 5f and Th 6d."], "values": {"filled_shells": {"Th 6d": {"electrons_per_atom": 2.7, "centre_eV": null, "lower_mark_eV": null, "upper_mark_eV": -0.5}, "Th 5f": {"electrons_per_atom": 0.5, "centre_eV": -1.85, "lower_mark_eV": -5.0, "upper_mark_eV": -0.2}, "Sb 5s": {"electrons_per_atom": 1.4, "centre_eV": -9.46, "lower_mark_eV": -9.8, "upper_mark_eV": -8.5}, "Sb 5p": {"electrons_per_atom": 3.6, "centre_eV": -2.69, "lower_mark_eV": -4.2, "upper_mark_eV": -1.7}, "As 4s": {"electrons_per_atom": 1.4, "centre_eV": -11.19, "lower_mark_eV": -11.4, "upper_mark_eV": -10.1}, "As 4p": {"electrons_per_atom": 3.6, "centre_eV": -3.35, "lower_mark_eV": -4.5, "upper_mark_eV": -2.2}, "P 3p": {"electrons_per_atom": 3.6, "centre_eV": -3.45, "lower_mark_eV": -4.5, "upper_mark_eV": -2.3}}, "states_at_the_fermi_level_per_eV_per_atom": 0.41, "mean_states_per_eV_per_atom_in_ranges_from_the_fermi_level": {"−1.5 to 0 eV": 0.34, "−0.3 to 0 eV": 0.41, "0 to 0.3 eV": 0.56, "0 to 1.5 eV": 1.12}, "shares_at_the_fermi_level_percent": {"Th 6d": 58, "Th 5f": 29, "Sb 5p": 5, "As 4p": 1, "P 3p": 1, "the rest": 5}, "states_at_the_fermi_level_per_eV_per_atom_of_its_element": {"Th 6d": 0.48, "Th 5f": 0.24, "Sb 5s": 0.002, "Sb 5p": 0.083, "As 4s": 0.003, "As 4p": 0.048, "P 3p": 0.039}}, "structure": {"cell": {"a": 7.474, "b": 4.307, "c": 7.6, "beta": 109.09}, "sites": [["Th", "2m", 0.247, 0, 0.7216], ["Th", "2n", 0.2667, 0.5, 0.2819], ["Sb", "1a", 0, 0, 0], ["Sb", "1e", 0.5, 0.5, 0], ["As", "1f", 0, 0.5, 0.5], ["P", "1g", 0.5, 0, 0.5]], "relaxed_in": "r²SCAN+rVV10", "starting_structure": "a calculated one from the Alexandria database"}, "ground_state": {"method": "r²SCAN+rVV10", "program": "our DFT code", "energy_above_hull_meV_per_atom": 0, "magnetic_order": "none"}, "notes_on_the_results": {"notes": ["Part of Th 6d lies far down, among the s bands, which pull its lower mark down to −8.1 eV, and can pull its centre too, which comes out at −2.94 eV, so neither is given as a value.", "Within 1.5 eV of the Fermi level the density of states, per eV and atom and averaged over about 0.1 eV, is highest (2.72) at the upper end of that range. Within 1.5 eV of the Fermi level it is lowest (0.14) at −1.40 eV."]}, "run_times": {"this_property": ["Our DFT code, r²SCAN+rVV10 single point with density of states (8 atoms, 200 k-points, 1,350-point k-mesh for the density of states): 44 s on 16 vCPUs (Intel Xeon)."]}}